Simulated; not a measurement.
{"property": "core-level binding energies and their shifts (XPS)", "surface": "α-cristobalite SiO₂(101) with 4.9 F per nm²", "species": "The face's own top atoms, with nothing added.", "structure_from": "r²SCAN+rVV10 in our DFT code relaxed it.", "series": ["Core levels of fluorinated crystalline oxides, changing the oxide", "Core levels of fluorinated SiO₂, changing its form and face", "Core levels of α-cristobalite SiO₂(101), changing how the surface is ended"], "slab": "The slab was cut from the bulk crystal, with two sheets of tetrahedra. Its lowest layers are held at the bulk's places, and their cut bonds are capped with H. Its top was annealed with the learned potential PET-MAD-S 1.6, and r²SCAN+rVV10 then chose among several forms. Here its cell has 56 O, 32 Si, 8 H and 8 F in all, on 1.63 nm².", "definition": "A binding energy is the energy that takes one electron out of that atom's core shell, with the other electrons relaxed and the nuclei held, as in the main line of an X-ray photoelectron spectrum (XPS). It counts from the clean face's vacuum level, with the substrate's own lines held where they are on the clean face, as spectra are aligned in practice. A measured spectrum counts from the sample's Fermi level, and so lies several eV lower, so it's the distances between the lines here, the substrate's included, that compare with one. A shift is this line less the other, so that a positive one is a higher binding energy. Its initial-state part is the change in the depth of the shell's Kohn–Sham level without a hole, and its final-state part is the rest, which is negative where the hole is better screened. Satellites, multiplets and vibrations are left out.", "method": "Plane-wave PAW DFT in VASP 6.6.1, in r²SCAN, HSE06 and PBEsol, all on that one structure, with a cutoff of 450 eV, real-space projectors, Gaussian smearing of 0.05 eV, the Γ point, and the Coulomb kernel cut off across the vacuum. The PAW files are O, Si_GW, H and F. Each energy is the difference of two self-consistent total energies, with and without the hole (ΔSCF). The hole is spherical and has no spin, and the rest of the core is frozen. The runs have no spin. The electron leaves the slab. Our own classical correction turns the thin slab, with a hole in every cell, into a thick solid with one hole. It treats the hole as a charge in a layered dielectric (after Komsa and Pasquarello, Phys. Rev. Lett. 110, 095505, 2013), whose permittivity is the slab's own answer to a field in r²SCAN. With a hole the bands' fillings are held, with few or no empty bands, so VASP's warnings of too few bands and of their order are expected. The energy is minimised until a step gains under 3 meV, or for at most 16 steps (twice, if those still gain over 30), in PBEsol from the ground state's orbitals, and then in each other functional from the last one's. That aims at the state which grows out of the ground state, though where the hole pulls an empty level down, electrons can drift into it. Charges are Bader's, from critic2, and count the hole's own. They're only a rough guide to a shift, since a hole makes its atom's basin swell, and the border between two atoms of one element moves easily. A bond here is a distance within about 0.4 Å of the sum of two covalent radii.", "scale": "The calculation gives only differences, so each functional is made to match one measured line of each element, which no shift depends on: F 1s at 694.31 eV in HF gas (as given by Beach, 1985); Si 2p3/2 at 107.1 eV in SiH4 gas (our estimate from the 107.3 eV that Ozaki et al., 2016 give for Si 2p, which we take for the doublet's centre); O 1s at 539.9 eV in H2O gas (as given by Ozaki et al., 2016).", "known_errors": "Our lab check was on OH, water and small molecules on oxides, half of them on TiO₂. r²SCAN missed 14 measured shifts between two lines of one element in one sample by 0.30 eV on average, or 11% of their mean size (HSE06 by 0.31 eV and PBEsol by 0.29 eV), and by 1.1 at most, and had the right sign in 14 of the 14 of 0.2 eV or more. It missed 4 distances between lines of unlike elements by 0.34 eV on average, or 0.16% (HSE06 by 0.26 eV and PBEsol by 0.53 eV), and by 0.5 at most. That met our own marks. It had no case like this one, with such a species on this sort of substrate, so these values' errors may be larger. On the molecules by which we chose the PAW files, r²SCAN's shifts differed on average from those of all-electron PySCF, whose whole core relaxes, by 0.03 eV for F (3%; 8 molecules; 0.01 eV in the final-state part alone), 0.18 eV for Si (7%; 6 molecules; 0.11 eV in the final-state part alone) and 0.03 eV for O (2%; 8 molecules; 0.05 eV in the final-state part alone). In tests on a few insulators and semiconductors, a line moved by 0.03 eV on average and 0.16 at most with the holes twice as far apart, at the same coverage (21 holes, in PBEsol); by 0.03 eV on average and 0.10 at most with a thicker slab (9 holes, in PBEsol); by 0.01 eV on average and 0.08 at most with a finer k-mesh (15 holes, in PBEsol); by 0.03 eV on average and 0.13 at most with a cutoff of 600 eV and exact projectors (9 holes, in r²SCAN). Between our thin slabs of one compound, the distance of the substrate's own lines from each other varies by up to about 0.4 eV (0.7 in SrTiO₃). A line also depends on its structure: bonds 0.02 Å shorter moved one molecule's Hf 4f by 0.22 eV.", "substrate": {"about": "Its own lines are of a hole on one atom near the clean slab's middle, which is only 4 Å under its outermost atoms, moved by their initial-state shifts to the mean of that element's atoms there.", "binding_energy_eV": {"Si 2p3/2": {"r²SCAN": 109.78, "HSE06": 109.84, "PBEsol": 109.51}, "O 1s": {"r²SCAN": 538.98, "HSE06": 538.97, "PBEsol": 538.93}}, "electronic_permittivity_in_the_slab's_middle_in_r²SCAN": 2.2}, "lines": [{"line": "F 1s", "atom": "F1", "which_is": "F bonded to Si", "atoms_like_it_with_itself": 4, "bond_lengths_ang": {"Si": [1.57]}, "height_over_the_clean_face's_outermost_heavy_atom_ang": 0.0, "binding_energy_eV": {"r²SCAN": 693.33, "HSE06": 693.31, "PBEsol": 693.26}, "in_r²SCAN": {"bader_charge_without_and_with_the_hole_e": [-0.83, 0.01], "correction_for_the_hole's_images_already_included_eV": 2.04}}, {"line": "Si 2p3/2", "atom": "Si2", "which_is": "Si bonded to F and 3 O", "atoms_like_it_with_itself": 4, "bond_lengths_ang": {"F": [1.57], "O": [1.61, 1.61, 1.62]}, "height_over_the_clean_face's_outermost_heavy_atom_ang": -1.4, "binding_energy_eV": {"r²SCAN": 110.02, "HSE06": 110.09, "PBEsol": 109.74}, "shifts": [{"from": "the substrate's own line", "eV": {"r²SCAN": 0.24, "HSE06": 0.24, "PBEsol": 0.23}, "initial-state_part_in_r²SCAN_eV": -0.02, "final-state_part_in_r²SCAN_eV": 0.26}], "in_r²SCAN": {"bader_charge_without_and_with_the_hole_e": [3.24, 3.55], "correction_for_the_hole's_images_already_included_eV": 1.93}}, {"line": "O 1s", "atom": "O3", "which_is": "O bonded to 2 Si", "atoms_like_it_with_itself": 4, "bond_lengths_ang": {"Si": [1.61, 1.61]}, "height_over_the_clean_face's_outermost_heavy_atom_ang": -1.4, "binding_energy_eV": {"r²SCAN": 539.25, "HSE06": 539.24, "PBEsol": 539.21}, "shifts": [{"from": "the substrate's own line", "eV": {"r²SCAN": 0.27, "HSE06": 0.27, "PBEsol": 0.28}, "initial-state_part_in_r²SCAN_eV": -0.08, "final-state_part_in_r²SCAN_eV": 0.35}], "in_r²SCAN": {"bader_charge_without_and_with_the_hole_e": [-1.6, -0.88], "correction_for_the_hole's_images_already_included_eV": 1.91}}, {"line": "Si 2p3/2", "atom": "Si4", "which_is": "Si bonded to 4 O", "atoms_like_it_with_itself": 4, "bond_lengths_ang": {"O": [1.61, 1.61, 1.62, 1.62]}, "height_over_the_clean_face's_outermost_heavy_atom_ang": -2.4, "binding_energy_eV": {"r²SCAN": 109.81, "HSE06": 109.87, "PBEsol": 109.54}, "shifts": [{"from": "the substrate's own line", "eV": {"r²SCAN": 0.03, "HSE06": 0.03, "PBEsol": 0.04}, "initial-state_part_in_r²SCAN_eV": 0.0, "final-state_part_in_r²SCAN_eV": 0.03}], "in_r²SCAN": {"bader_charge_without_and_with_the_hole_e": [3.24, 3.53], "correction_for_the_hole's_images_already_included_eV": 1.87}}, {"line": "F 1s", "atom": "F5", "which_is": "F bonded to Si", "atoms_like_it_with_itself": 4, "bond_lengths_ang": {"Si": [1.57]}, "height_over_the_clean_face's_outermost_heavy_atom_ang": -0.5, "binding_energy_eV": {"r²SCAN": 693.37, "HSE06": 693.34, "PBEsol": 693.27}, "in_r²SCAN": {"bader_charge_without_and_with_the_hole_e": [-0.83, 0.0], "correction_for_the_hole's_images_already_included_eV": 1.99}}, {"line": "Si 2p3/2", "atom": "Si6", "which_is": "Si bonded to F and 3 O", "atoms_like_it_with_itself": 4, "bond_lengths_ang": {"F": [1.57], "O": [1.61, 1.61, 1.61]}, "height_over_the_clean_face's_outermost_heavy_atom_ang": -1.9, "binding_energy_eV": {"r²SCAN": 110.06, "HSE06": 110.13, "PBEsol": 109.77}, "shifts": [{"from": "the substrate's own line", "eV": {"r²SCAN": 0.28, "HSE06": 0.29, "PBEsol": 0.26}, "initial-state_part_in_r²SCAN_eV": 0.06, "final-state_part_in_r²SCAN_eV": 0.22}], "in_r²SCAN": {"bader_charge_without_and_with_the_hole_e": [3.24, 3.55], "correction_for_the_hole's_images_already_included_eV": 1.89}}, {"line": "O 1s", "atom": "O7", "which_is": "O bonded to 2 Si", "atoms_like_it_with_itself": 16, "bond_lengths_ang": {"Si": [1.61, 1.62]}, "height_over_the_clean_face's_outermost_heavy_atom_ang": -2.5, "binding_energy_eV": {"r²SCAN": 539.2, "HSE06": 539.2, "PBEsol": 539.15}, "why_no_shift": "In this thin slab it's one of the atoms that set the substrate's own line.", "in_r²SCAN": {"bader_charge_without_and_with_the_hole_e": [-1.62, -0.9], "range_of_the_like_atoms'_initial-state_shifts_from_this_one_eV": [-0.02, 0.05], "correction_for_the_hole's_images_already_included_eV": 1.88}}, {"line": "Si 2p3/2", "atom": "Si8", "which_is": "Si bonded to 4 O", "atoms_like_it_with_itself": 4, "bond_lengths_ang": {"O": [1.61, 1.61, 1.61, 1.62]}, "height_over_the_clean_face's_outermost_heavy_atom_ang": -2.9, "binding_energy_eV": {"r²SCAN": 109.77, "HSE06": 109.83, "PBEsol": 109.49}, "why_no_shift": "In this thin slab it's one of the atoms that set the substrate's own line.", "in_r²SCAN": {"bader_charge_without_and_with_the_hole_e": [3.24, 3.52], "correction_for_the_hole's_images_already_included_eV": 1.85}}], "agreement_of_the_functionals": {"shifts_whose_sign_they_agree_on": 3, "shifts_whose_sign_they_disagree_on": 0, "other_shifts_within_0.1_eV_of_zero_in_one_or_more": 1, "their_mean_span": "0.01 eV, or 7% of the shifts' mean size"}, "structure": {"about": "In Å, with z along the outward normal. The atoms with lines are numbered, and the slab's nearest atoms follow.", "cell_ang": [[12.857, 0.0, 0.0], [-2.052, 12.692, 0.0], [0.0, 0.0, 19.0]], "atoms": ["F1 0.00 0.00 0.00", "Si2 -7.25 6.93 -1.44", "O3 -5.95 7.88 -1.40", "Si4 2.49 2.30 -2.41", "F5 -1.95 8.93 -0.46", "Si6 1.74 5.19 -1.92", "O7 -3.36 2.56 -2.50", "Si8 -2.31 1.40 -2.91", "Si -1.98 8.36 -1.92", "Si 0.21 0.59 -1.44", "F 1.78 5.76 -0.46", "F -7.45 6.34 0.00", "O -1.76 1.67 -4.40", "O 2.35 6.31 -2.92", "Si -4.96 8.65 -2.41", "O 0.24 4.82 -2.34", "O 3.96 1.64 -2.34", "O 2.64 3.86 -1.99", "O -1.10 1.44 -1.85", "O -8.55 7.78 -1.85", "O 1.51 1.53 -1.40", "O 1.88 2.15 -3.90", "O -3.05 -0.04 -2.91", "O -7.08 5.73 -2.50", "Si -3.52 3.76 -1.44", "O -1.38 9.48 -2.91", "O -1.09 7.03 -2.00", "O 0.37 -0.62 -2.50", "F -3.73 3.17 0.00", "O -5.57 8.50 -3.90", "O -3.49 7.99 -2.34", "O -4.82 4.61 -1.85"]}, "run_times": ["the ground state of a slab in VASP, in PBEsol and then r²SCAN and then HSE06, with its answer to a field (104 atoms): 1,375 s on 16 vCPUs (AMD EPYC).", "a core hole of a slab in VASP, in PBEsol and then r²SCAN and then HSE06, 10 runs (104 atoms): 490 to 1,327 s each on 16 vCPUs (AMD EPYC, Intel Xeon)."]}